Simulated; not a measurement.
{"step": "Si–F + H₂O → Si–OH + HF", "site": "a dangling bond on Si, backed by two Si and one O", "place": "1.2 Å into the Si from interface 1, Si(001) under SiO₂", "stack": "SiO₂ on Si(001)", "series": ["water at one passivated site (at H133, a dangling bond on Si, backed by two Si and one O) in a stack of SiO₂ on Si(001), by the passivant", "the step X–F + H₂O → X–OH + HF (X is the site's own atom), at the dangling bonds in a stack of SiO₂ on Si(001)"], "model": "The clean cell has 258 atoms and is 12.2 × 12.2 Å in the plane. It repeats 18 Å of Si and 12 Å of amorphous SiO₂, with no vacuum. In the plane the Si has r²SCAN's lattice constant (a = 5.444 Å). The film is one small, fully bonded network of about 2.3 g/cm³, which stands in for the glass. The channel's atoms with one, two and three bonds to O number 2, 6 and 2 at interface 1, and 4, 5 and 2 at interface 2. The cell is one of 48 networks that were annealed by switching bonds under a model of springs, with six H atoms on chosen sorts of site. The learned potential PET-MAD relaxed the lowest, and r²SCAN chose among eight for a low energy, a clean gap, a small field in the channel and a usual density. The cell was aged until 47 anneals and pushes with PET-MAD proposed nothing that r²SCAN put 0.01 eV lower. r²SCAN then relaxed its atoms and its period. A real interface has many local structures, and this is only one.", "method": "Plane-wave PAW DFT in our DFT code, with waves that fade out about a cutoff of 510 eV and end at 561, the one k-point (¼, ¼, ¼) and 0.01 eV of Gaussian smearing. A model of springs sketched routes for this step, with its possible partners and the sides from which they meet. A learned potential followed those, and proposed 4 routes. The meta-GGA r²SCAN took a single point at each one's top, and relaxed the ends of each, with all atoms free in a fixed lattice. It ran a climbing-image nudged elastic band of five inner images on 2 of them, and the one with about the lowest top is given, with a preference for the named bonds and for low ends. The screened hybrid HSE06 then relaxed that route's ends and band again. The values in the double range-separated hybrid HISS are single points on HSE06's structures. The values in r²SCAN+rVV10 and the GGA RPBE are single points on r²SCAN's structures. The periodic images of each stage's fitted dipole are removed by this study's own model of layered dielectrics. Every functional's start, top and end were solved with a search for lower electronic states. This is one step at one site of one model, and another mechanism can be lower. The energies have no vibrations, tunnelling or temperature.", "known_errors": "Against 10 measured activation energies of H₂'s reaction with dangling bonds and of the H's loss, with zero-point terms, HSE06 was 0.35 eV off on average (16% of their size). That missed our marks, but beat predicting no change between like cases. The others' mean misses were: HISS 0.36 eV (17%), r²SCAN 0.39 eV (18%). At the Si and Ge of a channel, its barriers counted from H₂ in the gas were on average 0.33 eV too low (21%), and its energies to free an H atom 0.48 eV too high (18%). Some of the measured barriers count from H₂ dissolved in the oxide, which could move that first error by 0.1 eV (6%) either way. Those are all in Si, SiGe, SiC or SiO₂, and no other material's, passivant's or step's energy was checked. In 162 cases drawn at random, a wider search from another seed found a top over 0.1 eV lower in r²SCAN for 11, by up to 1.05 eV (65% of its barrier). In 124 cases, VASP's r²SCAN barrier on the same structures differed by 0.01 eV on average (0.9%). A site alone was relaxed once from the clean stack's structure, with no search for lower forms. ", "notes": ["In HSE06 the program warned that an end may lie above its minimum, which would make the barrier from it too low."], "conventions": "The reaction energy is the end's less the start's. Each is this route's own local minimum, with the reactants or the products side by side, and their lowest form can lie well under it. Atoms keep their numbers in the clean stack, but for added ones and the site's own H, which follow those, and z runs across the layers. Each near atom is given in one periodic image, so a bond may cross the cell's edge. An IAO charge is an atom's charge in our DFT code's intrinsic atomic orbitals.", "bonds_in_HSE06": {"broken": ["Si128–F259", "O260–H262"], "formed": ["Si128–O260", "F259–H262"]}, "barrier_eV": {"HSE06": 1.62, "HISS": 1.68, "r²SCAN": 1.55, "r²SCAN+rVV10": 1.51, "RPBE": 1.83}, "reverse_barrier_eV": {"HSE06": 1.13, "HISS": 1.21, "r²SCAN": 1.1, "r²SCAN+rVV10": 1.1, "RPBE": 1.08}, "reaction_energy_eV": {"HSE06": 0.5, "HISS": 0.47, "r²SCAN": 0.44, "r²SCAN+rVV10": 0.41, "RPBE": 0.75}, "eV over the neutral passivated site alone and H₂O in the gas": {"start": {"HSE06": -0.33, "HISS": -0.36, "r²SCAN": -0.47, "r²SCAN+rVV10": -0.64, "RPBE": -0.14}, "top": {"HSE06": 1.29, "HISS": 1.32, "r²SCAN": 1.08, "r²SCAN+rVV10": 0.87, "RPBE": 1.69}, "end": {"HSE06": 0.16, "HISS": 0.11, "r²SCAN": -0.02, "r²SCAN+rVV10": -0.23, "RPBE": 0.62}}, "agreement_of_the_functionals": {"spread_of_the_barrier": "0.32 eV, or 20% of HSE06's barrier", "all_give_the_reaction_energy_one_sign": true}, "paths": {"HSE06": {"distance_along_it_angstrom": [0.0, 2.14, 4.22, 6.56, 9.29, 11.94, 14.81], "uncorrected_energy_eV": [0.0, 0.03, 0.02, 0.26, 0.67, 1.62, 0.49], "lengths_angstrom": {"Si128–F259": [1.6, 1.6, 1.6, 1.6, 1.63, 2.03, 3.53], "Si128–O260": [4.39, 4.36, 4.4, 3.81, 2.08, 1.76, 1.66], "F259–H262": [3.32, 3.61, 3.42, 2.78, 2.25, 1.21, 0.96], "O260–H262": [0.96, 0.96, 0.96, 0.96, 0.97, 1.13, 1.51]}}, "r²SCAN": {"distance_along_it_angstrom": [0.0, 2.18, 4.23, 6.94, 10.96, 13.87, 16.61], "uncorrected_energy_eV": [0.0, 0.0, 0.24, 0.07, 0.6, 1.54, 0.44], "lengths_angstrom": {"Si128–F259": [1.6, 1.6, 1.6, 1.6, 1.62, 2.05, 3.54], "Si128–O260": [4.42, 4.39, 4.07, 4.41, 2.27, 1.77, 1.67], "F259–H262": [3.32, 3.65, 3.7, 3.44, 2.3, 1.22, 0.97], "O260–H262": [0.96, 0.97, 0.96, 0.96, 0.97, 1.13, 1.51]}}}, "hydrogen's_vibrations_in_r²SCAN": {"moving_atoms_with_all_others_held": ["H262"], "harmonic_modes_per_cm": {"start": [317, 1132, 3695], "top": ["270i", 1106, 1946], "end": [766, 960, 3008]}, "zero_point_energy_to_add_eV": {"barrier": {"H": -0.13, "D": -0.092}, "reverse_barrier": {"H": -0.104, "D": -0.074}, "reaction_energy": {"H": -0.026, "D": -0.018}}}, "rates": {"about": "Estimates as (kT/h) exp(−barrier/kT), with any zero-point term above, and with no entropy or tunnelling. They are for atoms that already lie as at that end, so the supply of a reactant isn't in them. A barrier under 0.15 eV has none, nor has a path with no top between its ends, or an end that is held or that lies over a dip. The isotope ratio is from the harmonic partition functions of the modes above. An error of 0.1 eV is a factor of 18 at 125 °C, and of 6 at 400 °C.", "forward at 125 °C": {"log10_per_second": {"HSE06": -5.9, "HISS": -6.7, "r²SCAN": -5.1, "r²SCAN+rVV10": -4.5, "RPBE": -8.6}, "spread_in_decades": 4.1, "rate_over_that_with_D_for_every_moving_H": 3.7}, "forward at 400 °C": {"log10_per_second": {"HSE06": 2.0, "HISS": 1.5, "r²SCAN": 2.5, "r²SCAN+rVV10": 2.8, "RPBE": 0.4}, "spread_in_decades": 2.4, "rate_over_that_with_D_for_every_moving_H": 2.4}, "reverse at 125 °C": {"log10_per_second": {"HSE06": -0.1, "HISS": -1.1, "r²SCAN": 0.3, "r²SCAN+rVV10": 0.3, "RPBE": 0.6}, "spread_in_decades": 1.7, "rate_over_that_with_D_for_every_moving_H": 2.7}, "reverse at 400 °C": {"log10_per_second": {"HSE06": 5.5, "HISS": 4.9, "r²SCAN": 5.7, "r²SCAN+rVV10": 5.7, "RPBE": 5.8}, "spread_in_decades": 0.9, "rate_over_that_with_D_for_every_moving_H": 2.0}}, "electrons_in_HSE06": {"gap of Si, eV": 1.13, "start": {"iao_charges": {"F259": -0.54, "O260": -0.79, "H261": 0.4, "H262": 0.41, "Si128": 1.14}}, "top": {"iao_charges": {"F259": -0.56, "O260": -0.72, "H261": 0.4, "H262": 0.43, "Si128": 1.11}}, "end": {"iao_charges": {"F259": -0.53, "O260": -0.79, "H261": 0.42, "H262": 0.45, "Si128": 1.05}}}, "ends_in_HSE06": {"start": [{"atom": "F259", "bonds_angstrom": {"Si128": 1.598}}, {"atom": "O260", "bonds_angstrom": {"H262": 0.96, "H261": 0.962}, "bond_angles_degrees": [105.9]}, {"atom": "H261", "bonds_angstrom": {"O260": 0.962}}, {"atom": "H262", "bonds_angstrom": {"O260": 0.96}}, {"atom": "Si128", "bonds_angstrom": {"F259": 1.598, "O181": 1.626, "Si112": 2.324, "Si117": 2.327}, "bond_angles_degrees": [104.9, 106.6, 106.8, 111.7, 112.0, 114.1]}], "end": [{"atom": "F259", "bonds_angstrom": {"H262": 0.961}}, {"atom": "O260", "bonds_angstrom": {"H261": 0.962, "Si128": 1.664}, "bond_angles_degrees": [118.4]}, {"atom": "H261", "bonds_angstrom": {"O260": 0.962}}, {"atom": "H262", "bonds_angstrom": {"F259": 0.961}}, {"atom": "Si128", "bonds_angstrom": {"O181": 1.62, "O260": 1.664, "Si112": 2.315, "Si117": 2.329}, "bond_angles_degrees": [104.8, 106.5, 107.2, 111.4, 111.7, 114.6]}]}, "near_atoms_in_HSE06_angstrom": {"start": {"H262": [1.77, -1.29, 1.91], "O260": [2.04, -2.21, 1.91], "F259": [0.13, 0.07, -0.64], "H261": [1.67, -2.59, 1.11], "Si128": [0.39, -0.85, -1.92], "O213": [0.71, 0.77, 2.57], "O181": [0.86, -2.31, -1.36], "O199": [-1.17, -1.11, 2.6], "O216": [-0.71, 3.06, -0.15], "Si162": [-0.78, 0.36, 3.09], "O221": [-1.88, 1.39, 2.51], "O256": [3.55, 0.69, -0.39], "Si117": [-1.55, -1.2, -3.16], "Si151": [1.63, 2.12, 2.59], "O239": [-3.04, -2.09, -0.42], "Si112": [2.2, -0.1, -3.18], "O247": [3.05, 1.89, 1.85], "Si129": [-1.02, 3.49, -1.69], "Si127": [-3.48, -1.32, -1.82], "Si166": [3.87, 2.01, 0.45], "Si130": [1.36, -3.81, -1.74], "Si118": [-2.75, 2.32, -2.84], "O197": [1.45, -4.4, -0.21], "Si124": [-4.36, 0.97, -1.59], "H139": [4.42, -1.22, 2.03], "O232": [-4.25, 2.03, 1.6], "O230": [-0.72, -3.26, 3.93], "Si148": [-5.29, 1.26, 0.62], "O243": [1.3, -4.81, 3.51], "Si158": [1.81, -5.9, 0.27], "O140": [3.82, -4.06, 3.2], "O225": [2.68, -5.88, 1.6], "Si165": [2.78, -5.28, 3.09], "H141": [3.47, -3.24, 2.82]}, "top, those over 0.1 Å from the start": {"H262": [0.0, 0.0, 0.0], "O260": [0.79, 0.47, -0.66], "F259": [-0.85, -0.85, -0.19], "H261": [1.74, 0.52, -0.42], "Si128": [0.39, -0.82, -1.8], "O181": [0.97, -2.27, -1.36], "O256": [3.45, 0.69, -0.43], "O239": [-3.21, -2.13, -0.42], "O243": [1.41, -4.61, 3.49], "O140": [3.96, -4.16, 3.14], "H141": [4.67, -4.27, 2.5]}, "end, those over 0.1 Å from the start": {"H262": [-1.23, 0.44, -0.18], "O260": [0.17, 0.1, -0.61], "F259": [-2.17, 0.59, -0.04], "H261": [0.88, 0.18, 0.04], "O216": [-0.61, 3.1, -0.15], "O221": [-1.89, 1.44, 2.6], "O243": [1.43, -4.55, 3.46], "O140": [4.09, -4.32, 3.4], "O225": [2.75, -5.8, 1.6], "H141": [4.31, -3.61, 2.79]}}, "other_routes_in_r²SCAN": ["Its top lies 0.41 eV under the given one's, and in it O260–H262 doesn't change as named and Si128–O260 doesn't change as named."], "run_times": ["r²SCAN relaxation in our DFT code (258 atoms): 66 s on 16 vCPUs (AMD EPYC).", "r²SCAN single point with a search for lower states in our DFT code, 5 runs (258 to 261 atoms): 119 to 373 s each on 16 vCPUs (AMD EPYC, Intel Xeon).", "sketches of the reaction's routes from a model of springs: 5 s on 2 vCPUs (AMD EPYC).", "searches for saddles and their ends with a learned potential, and not DFT (261 atoms): 160 s on one shared H100.", "r²SCAN single point in our DFT code, 4 runs (261 atoms): 52 to 139 s each on 16 vCPUs (Intel Xeon).", "r²SCAN relaxation of a reaction's end in our DFT code, 9 runs (258 to 261 atoms): 77 to 323 s each on 16 vCPUs (AMD EPYC, Intel Xeon).", "r²SCAN elastic band in our DFT code, 2 runs (261 atoms): 1,087 to 2,061 s each on 16 vCPUs (AMD EPYC).", "HSE06 relaxation in our DFT code (258 atoms): 20 s on one H100.", "HSE06 single point with a search for lower states in our DFT code, 2 runs (258 atoms): 34 to 35 s each on one H200.", "HSE06 relaxation of a reaction's end in our DFT code, 2 runs (261 atoms): 361 to 418 s each on 16 vCPUs (AMD EPYC).", "HSE06 elastic band in our DFT code (261 atoms): 3,152 s on 32 vCPUs (AMD EPYC).", "HSE06 single point with a search for lower states in our DFT code, 3 runs (261 atoms): 501 to 989 s each on 32 vCPUs (AMD EPYC, Intel Xeon).", "HSE06 relaxation of a reaction's end in our DFT code (258 atoms): 14 s on one H200.", "HISS single point with a search for lower states in our DFT code, 3 runs (261 atoms): 790 to 963 s each on 32 vCPUs (AMD EPYC).", "HISS single point with a search for lower states in our DFT code, 2 runs (258 atoms): 47 to 60 s each on one H200.", "RPBE single point with a search for lower states in our DFT code, 5 runs (258 to 261 atoms): 65 to 296 s each on 16 vCPUs (AMD EPYC, Intel Xeon).", "r²SCAN+rVV10 single point with a search for lower states in our DFT code, 5 runs (258 to 261 atoms): 100 to 322 s each on 16 vCPUs (AMD EPYC, Intel Xeon).", "r²SCAN displacements of hydrogen in our DFT code, 3 runs (261 atoms): 269 to 422 s each on 16 vCPUs (AMD EPYC 9755, Intel Xeon, Intel Xeon 6975P-C)."]}